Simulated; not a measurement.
{"film": "amorphous Al₃O₃N", "gas": "H₂O", "bond": "Al–O", "reaction": "Al–O + H₂O → Al–OH + H–O", "method": "Plane-wave PAW DFT in VASP 6.6.1, at Γ, in fixed periodic cells with one molecule and no spin. The learned potential PET-MAD, with D3(BJ), proposed paths from each bond's roomiest sides, chose the bonds that DFT repeats, and chose the optimiser's steps. r²SCAN+rVV10 converged every minimum and saddle on its own forces at 400 eV, and relaxed down both sides of each saddle. Vibrations, and the energies that an outcome or a doubt quotes, are also at those settings. The other energies are single points at those structures, at 600 eV and with harder PAW datasets for most non-metals, in r²SCAN+rVV10, r²SCAN, rev-vdW-DF2 and PBE0-D3(BJ), of which the last three may prefer other structures. The top and the products were also tried as a triplet and with opposed spins, in r²SCAN+rVV10.", "cells": "The film is modelled by 6 periodic cells, with no surface, which were chosen from 12 for a low energy and a wide gap. First the learned potential PET-MAD-S 1.6 quenched them from the melt at a median of about 60 K/ps, with springs to keep hot anions from pairing. r²SCAN, in an earlier build of our DFT code, then aged each by keeping whichever of over 100 local disturbances lowered it, and r²SCAN+rVV10 relaxed it to zero stress. This record uses 3 of them, with their atoms relaxed again in VASP.", "atoms_in_a_cell": {"Al": 48, "N": 16, "O": 48}, "check_against_measurements": "These reactions missed our check against the literature, which is thin, and covers only H₂O and H₂ at Si–O, Ge–O, Si–Si and Si–N. With zero-point energies, r²SCAN+rVV10's lowest energies of reaction were 0.5 to 1.6 eV under four measured enthalpies, in silica, a sodium silicate and amorphous silicon, with one sign right. That mean error of 1.1 eV, or 530% of their size, misses both our first mark of 35% and the looser 0.3 eV that replaced it. Looking afterwards, we found each measured value between our lowest and typical ones, so these quickly made cells' most strained bonds are probably weaker than those that such measurements see. Only two of three measured orders were right, as H₂ came out harder to free from silicon than from its nitride. Two barriers met their mark of 25% on average, which says little: H₂'s release from silicon was 36% too high, and SiO₂'s typical barrier for H₂O matched a value that a model only extrapolates from the growth of cracks.", "known_errors": "In 14 such reactions of small molecules, all four functionals put the top too low against CCSD(T), by 0.16 to 0.23 eV on average (12 to 18%). So their agreement doesn't bound the error, and a rate may be 10³ to 10⁴ times too high at 25 °C, though tunnelling would raise the true one. Their energies of reaction were 0.03 to 0.05 eV off (4 to 8%). At 26 bonds in films, none of them a sulphide or selenide, our second DFT code agreed in r²SCAN+rVV10 to about 0.01 eV (1 to 2%). So did a 2×2×2 mesh, but for In₂O₃ and silicon's Si–Si, where it was 0.05 to 0.08 eV higher (3 to 13%). The search can miss the molecule's lowest pose near a bond, which leaves a barrier too low. The rest is by the learned potential. In a cell twice as wide, tops moved by 0.05 eV on average (3%) and products by 0.08 eV (13%), mostly down. The choice of random bonds leaves a typical value unsure by about 0.2 eV (11% of a top, and 27% of an energy of reaction), and a lowest value depends on these cells' few most strained bonds. The search is less sure in a film with a metal. In three of six such cases, twice the effort found a top or products 0.3 to 0.4 eV lower (about half the lowest values' mean size). It moved medians by up to 0.4 eV (45% of their mean size) for H₂O, and by up to 1.9 eV (160%) for HBr in Al₂O₃, so a large molecule's typical values in a dense film mean little.", "definitions": "The molecule H–Y splits across one of the film's bonds M–X, to give M–Y and X–H. Here M is Al, X is O, and Y is the molecule's O. At a metal, Y usually ends among several cations, of which M is only one and needn't be the nearest, so a film's different bonds can give much the same products. Energies over the free gas include the strain of making room in a cell of fixed volume, which a surface would spare, and which can outweigh the bonds' own energies in a dense film or for a large molecule. The molecule reacts alone, inside the film. A second molecule, a surface, a charge or a radical can lower the barrier greatly. Other reactions, as where H goes to an atom that isn't bonded to M, weren't searched, and may be easier or end lower. These products too may lie lower once they have moved further apart. The top is the path's highest saddle, and the barrier counts from the lowest minimum found before it, which is usually the intact molecule near the bond or bound to M. Its way through the film to that minimum isn't included, and may be the slower step. The potential also proposed other forms of the molecule and of the products near the path's two ends, and the ways between those and the path weren't followed. The energy of reaction is that of the products' lowest form found. Where the film relaxed lower once the gas was taken away, energies count from that. Rates are for one bond, by harmonic transition-state theory, with no tunnelling or back reaction. Only the molecule, M, X and X's own H vibrate, none more softly than 60 cm⁻¹. A prefactor goes with the barrier as given, and so holds the zero-point term. The rate at 1 bar is the rate once there times the chance that a molecule is there, in equilibrium with an ideal gas, and free energies have each gas at 1 bar. The film needn't last at these temperatures.", "search": "The cells have 436 such bonds. The potential searched 24 at random, and 24 more whose tops or products were their cell's lowest in a quicker look at the rest. At the random ones it found a saddle at 12, other bonds reacting too or instead at 4, products that didn't last at 3, the molecule splitting at another bond first at 2, no path at 2 and the molecule falling apart once it was put there at 1. Those counts aren't DFT's. At each bond with a barrier the potential then tried eight more poses of the intact molecule, and any in which the film had moved far or settled was passed over. DFT relaxed the lowest if it looked likely to add at least 0.08 eV and a tenth to the barrier, beyond any lasting change of the film at the path's start. ", "summary_eV": {"the lowest top over the free gas": {"r²SCAN+rVV10": 0.02, "r²SCAN": 0.27, "rev-vdW-DF2": 0.28, "PBE0-D3(BJ)": 0.04, "note": "Of the 6 bonds studied, the molecule splits at another bond first at 1 and falls apart from a start with the bond already open at 1. The lowest start from which it falls apart lies about 1.7 eV over the free gas, in r²SCAN+rVV10. The path's own end is only 0.02 eV under its top, so the way on to the products' lowest form may pass higher."}, "the barrier at the bond with the lowest top": {"r²SCAN+rVV10": 0.19, "r²SCAN": 0.17, "rev-vdW-DF2": 0.19, "PBE0-D3(BJ)": 0.16, "note": "Of the 6 bonds studied, the molecule splits at another bond first at 1 and falls apart from a start with the bond already open at 1. The path's own end is only 0.02 eV under its top, so the way on to the products' lowest form may pass higher."}, "the lowest energy of reaction": {"r²SCAN+rVV10": -1.03, "r²SCAN": -0.79, "rev-vdW-DF2": -0.65, "PBE0-D3(BJ)": -1.05}, "a typical top over the free gas": {"r²SCAN+rVV10": 1.57, "r²SCAN": 1.82, "rev-vdW-DF2": 1.73, "PBE0-D3(BJ)": 1.57, "note": "It's over 2 bonds. The potential found a path of this reaction's own at only 13 of 24 random bonds. Of the 3 typical bonds studied, the molecule falls apart from a start with the bond already open at 1. M and X stay bonded at 2 of them. A doubt at one of them: With the gas taken from the path's start, the film relaxes to a form 0.52 eV over its first, so energies over the bare film may be too high by as much, and the barrier off by as much."}, "a typical barrier": {"note": "None is given at a metal, where it would mostly measure dragging a bound molecule from another cation to a crowded bond."}, "a typical energy of reaction": {"r²SCAN+rVV10": 0.78, "r²SCAN": 1.03, "rev-vdW-DF2": 1.05, "PBE0-D3(BJ)": 0.77, "note": "It's over 3 bonds. The potential found a path of this reaction's own at only 13 of 24 random bonds. M and X stay bonded at 2 of them. A doubt at one of them: With the gas taken from the path's start, the film relaxes to a form 0.52 eV over its first, so energies over the bare film may be too high by as much, and the barrier off by as much."}}, "methods_agree_on": {"the sign of the lowest energy of reaction": true, "the sign of a typical energy of reaction": true, "the order of the bonds' tops": true, "the order of their energies of reaction": true}, "bonds": [{"cell": 1, "atoms_M_and_X": [3, 98], "chosen_for": "a low top", "outcome": "The path has one saddle. The barrier counts from another minimum of the molecule's, which lies 0.09 eV under the path's start. The molecule rests on another atom than M, and the barrier includes its move from there, where it may split more easily. With the rest of the film held, the reacting atoms have no unstable vibration at the top, so their softest stands in for it, and any rate is rougher. The products' lowest form is 0.58 eV under the path's own end.", "over_the_free_gas_and_the_bare_film_eV": {"before the top": {"r²SCAN+rVV10": -0.17, "r²SCAN": 0.09, "rev-vdW-DF2": 0.09, "PBE0-D3(BJ)": -0.13}, "top": {"r²SCAN+rVV10": 0.02, "r²SCAN": 0.27, "rev-vdW-DF2": 0.28, "PBE0-D3(BJ)": 0.04}, "products": {"r²SCAN+rVV10": -0.59, "r²SCAN": -0.34, "rev-vdW-DF2": -0.27, "PBE0-D3(BJ)": -0.59}}, "barrier_eV": {"r²SCAN+rVV10": 0.19, "r²SCAN": 0.17, "rev-vdW-DF2": 0.19, "PBE0-D3(BJ)": 0.16}, "r²SCAN+rVV10": {"zero-point_energies_to_add_eV": {"before the top": 0.15, "top": 0.05, "products": 0.16}, "bare_film": {"M's_neighbours_Å": "O 1.78, O 1.81, O 1.85, N 1.92, O 2.32", "X's_neighbours_Å": "Al 1.81, Al 1.85, Al 1.94", "angles_at_X_from_M_degrees": [132, 139], "distances_Å": {"M–X": 1.85}, "Bader_charges": {"M": 2.48, "X": -1.66}, "gap_at_Γ_eV": {"r²SCAN+rVV10": 3.63, "PBE0-D3(BJ)": 5.35}}, "before the top": {"distances_Å": {"M–X": 1.91, "M–Y": 2.68, "Y–H": 0.99, "X–H": 2.23}, "Bader_charges": {"M": 2.49, "X": -1.65, "Y": -1.36, "H": 0.66}, "Y's_neighbours_Å": "H 0.97, H 0.99, Al 1.98", "other_bonds_changed": {"made": {"Al–O(Y)": 1}}, "gap_at_Γ_eV": {"r²SCAN+rVV10": 3.58, "PBE0-D3(BJ)": 5.29}}, "top": {"distances_Å": {"M–X": 2.27, "M–Y": 2.49, "Y–H": 1.26, "X–H": 1.14}, "Bader_charges": {"M": 2.49, "X": -1.56, "Y": -1.4, "H": 0.63}, "other_bonds_changed": {"made": {"Al–O(Y)": 1}}, "gap_at_Γ_eV": {"r²SCAN+rVV10": 3.7, "PBE0-D3(BJ)": 5.41}}, "products": {"distances_Å": {"M–X": 2.43, "M–Y": 2.01, "Y–H": 3.25, "X–H": 0.99}, "Bader_charges": {"M": 2.5, "X": -1.52, "Y": -1.48, "H": 0.65}, "Y's_neighbours_Å": "H 0.97, Al 1.80, Al 2.01", "other_bonds_changed": {"made": {"Al–O(Y)": 1}, "parted": {"Al–N": 1}}, "gap_at_Γ_eV": {"r²SCAN+rVV10": 3.78, "PBE0-D3(BJ)": 5.49}}, "atoms_about_M_at_the_top_Å": "Al(M) 0.00 0.00 0.00; O -0.62 -1.29 -1.04; O 0.02 -0.63 1.70; N 0.91 1.66 0.13; O 1.84 -0.60 0.04; H(H) -1.80 1.16 -0.76; O(X) -2.19 0.59 0.15; O(Y) -1.06 1.42 -1.75; H -1.18 0.63 -2.32; Al 1.79 -1.61 1.54; Al 2.46 1.07 1.10; Al -0.02 2.64 1.31; O -1.66 3.07 0.85; Al -3.10 1.91 1.23; Al -3.83 -0.05 -0.41; O 1.20 2.11 -3.02; O -0.61 0.49 -3.96; O -3.53 -0.61 -2.08; Al -0.56 2.41 -3.33; O -3.38 0.57 2.53; O -4.48 1.52 0.03; O -0.68 4.04 -2.37; O -2.30 2.72 -3.71", "rates": {"25 °C": {"log10_prefactor_per_s": 14.3, "log10_rate_once_there_per_s": 11.1, "log10_rate_at_1_bar_per_s": 3.8, "its_range_over_the_methods": [-0.6, 3.8], "free_energy_of_reaction_eV": 0.02}, "400 °C": {"log10_prefactor_per_s": 13.4, "log10_rate_once_there_per_s": 12.0, "log10_rate_at_1_bar_per_s": 3.9, "its_range_over_the_methods": [2.0, 3.9], "free_energy_of_reaction_eV": 0.69}, "900 °C": {"log10_prefactor_per_s": 13.1, "log10_rate_once_there_per_s": 12.3, "log10_rate_at_1_bar_per_s": 4.2, "its_range_over_the_methods": [3.1, 4.2], "free_energy_of_reaction_eV": 1.54}}}, "doubts": ["Some of these results are doubtful; see the notes after them."], "notes_on_the_results": {"doubts": ["The path's own end is only 0.02 eV under its top, so the way on to the products' lowest form may pass higher."]}}, {"cell": 2, "atoms_M_and_X": [12, 93], "chosen_for": "being typical", "outcome": "The path has one saddle. The barrier counts from another minimum of the molecule's, which lies 0.40 eV under the path's start. The molecule rests on another atom than M, and the barrier includes its move from there, where it may split more easily. With the rest of the film held, the reacting atoms have no unstable vibration at the top, so their softest stands in for it, and any rate is rougher. M and X stay bonded in the products.", "over_the_free_gas_and_the_bare_film_eV": {"before the top": {"r²SCAN+rVV10": 0.89, "r²SCAN": 1.14, "rev-vdW-DF2": 1.13, "PBE0-D3(BJ)": 0.89}, "top": {"r²SCAN+rVV10": 1.72, "r²SCAN": 1.98, "rev-vdW-DF2": 1.91, "PBE0-D3(BJ)": 1.72}, "products": {"r²SCAN+rVV10": 0.82, "r²SCAN": 1.08, "rev-vdW-DF2": 1.06, "PBE0-D3(BJ)": 0.82}}, "barrier_eV": {"r²SCAN+rVV10": 0.84, "r²SCAN": 0.84, "rev-vdW-DF2": 0.78, "PBE0-D3(BJ)": 0.84}, "r²SCAN+rVV10": {"zero-point_energies_to_add_eV": {"before the top": 0.15, "top": 0.1, "products": 0.15}, "bare_film": {"M's_neighbours_Å": "O 1.79, O 1.84, N 1.86, N 1.89", "X's_neighbours_Å": "Al 1.77, Al 1.79, Al 1.98", "angles_at_X_from_M_degrees": [89, 131], "distances_Å": {"M–X": 1.79}, "Bader_charges": {"M": 2.46, "X": -1.67}, "gap_at_Γ_eV": {"r²SCAN+rVV10": 3.76, "PBE0-D3(BJ)": 5.47}}, "before the top": {"distances_Å": {"M–X": 1.78, "M–Y": 3.34, "Y–H": 1.02, "X–H": 2.54}, "Bader_charges": {"M": 2.45, "X": -1.67, "Y": -1.44, "H": 0.66}, "Y's_neighbours_Å": "H 1.01, H 1.02, Al 1.89, Al 2.02", "other_bonds_changed": {"made": {"Al–O(Y)": 2}}, "gap_at_Γ_eV": {"r²SCAN+rVV10": 3.68, "PBE0-D3(BJ)": 5.39}}, "top": {"distances_Å": {"M–X": 2.34, "M–Y": 1.85, "Y–H": 1.03, "X–H": 1.43}, "Bader_charges": {"M": 2.46, "X": -1.61, "Y": -1.43, "H": 0.63}, "gap_at_Γ_eV": {"r²SCAN+rVV10": 3.74, "PBE0-D3(BJ)": 5.45}}, "products": {"distances_Å": {"M–X": 2.05, "M–Y": 1.92, "Y–H": 2.61, "X–H": 0.98}, "Bader_charges": {"M": 2.49, "X": -1.51, "Y": -1.51, "H": 0.63}, "Y's_neighbours_Å": "H 0.97, Al 1.84, Al 1.92", "other_bonds_changed": {"made": {"Al–O(Y)": 1}}, "gap_at_Γ_eV": {"r²SCAN+rVV10": 3.76, "PBE0-D3(BJ)": 5.53}}, "atoms_about_M_at_the_top_Å": "Al(M) 0.00 0.00 0.00; O -0.13 1.61 -0.82; N 1.58 -0.84 -0.47; O(Y) -1.16 0.11 1.44; N -1.54 -0.68 -0.89; H(H) -0.30 0.17 2.01; O(X) 1.08 0.53 2.00; H -1.54 -0.78 1.71; Al -1.77 1.09 -1.48; O 0.18 -2.20 1.29; Al 2.56 -0.32 1.06; Al 0.91 -2.71 -0.30; Al -0.87 -1.25 -2.55; Al -3.04 -1.49 -0.23; Al 0.49 1.70 3.22; Al -2.21 2.50 1.63; O -2.09 -2.00 2.43; O -1.24 1.89 3.04; O 3.39 1.25 1.29; O 2.71 -1.63 2.34; O -3.96 -0.60 1.03; Al 2.76 2.80 1.83; O 1.22 3.20 2.67; O 0.32 -1.77 3.97", "rates": {"25 °C": {"log10_prefactor_per_s": 13.8, "log10_rate_once_there_per_s": -0.4, "log10_rate_at_1_bar_per_s": -25.9, "its_range_over_the_methods": [-30.2, -25.9], "free_energy_of_reaction_eV": 1.43}, "400 °C": {"log10_prefactor_per_s": 13.5, "log10_rate_once_there_per_s": 7.2, "log10_rate_at_1_bar_per_s": -9.3, "its_range_over_the_methods": [-11.2, -9.3], "free_energy_of_reaction_eV": 2.08}, "900 °C": {"log10_prefactor_per_s": 13.4, "log10_rate_once_there_per_s": 9.8, "log10_rate_at_1_bar_per_s": -3.5, "its_range_over_the_methods": [-4.6, -3.5], "free_energy_of_reaction_eV": 2.92}}}}, {"cell": 2, "atoms_M_and_X": [32, 108], "chosen_for": "being typical", "outcome": "The path has one saddle. The barrier counts from another minimum of the molecule's, which lies 0.05 eV under the path's start. The molecule rests on another atom than M, and the barrier includes its move from there, where it may split more easily. With the rest of the film held, the reacting atoms have no unstable vibration at the top, so their softest stands in for it, and any rate is rougher. M and X stay bonded in the products.", "over_the_free_gas_and_the_bare_film_eV": {"before the top": {"r²SCAN+rVV10": 1.14, "r²SCAN": 1.38, "rev-vdW-DF2": 1.35, "PBE0-D3(BJ)": 1.11}, "top": {"r²SCAN+rVV10": 1.41, "r²SCAN": 1.67, "rev-vdW-DF2": 1.55, "PBE0-D3(BJ)": 1.42}, "products": {"r²SCAN+rVV10": 0.84, "r²SCAN": 1.09, "rev-vdW-DF2": 1.08, "PBE0-D3(BJ)": 0.84}}, "barrier_eV": {"r²SCAN+rVV10": 0.28, "r²SCAN": 0.29, "rev-vdW-DF2": 0.21, "PBE0-D3(BJ)": 0.31}, "r²SCAN+rVV10": {"zero-point_energies_to_add_eV": {"before the top": 0.14, "top": 0.07, "products": 0.17}, "bare_film": {"M's_neighbours_Å": "O 1.72, O 1.78, N 1.85, O 1.85", "X's_neighbours_Å": "Al 1.72, Al 1.79, Al 2.06", "angles_at_X_from_M_degrees": [109, 144], "distances_Å": {"M–X": 1.72}, "Bader_charges": {"M": 2.46, "X": -1.67}, "gap_at_Γ_eV": {"r²SCAN+rVV10": 3.76, "PBE0-D3(BJ)": 5.47}}, "before the top": {"distances_Å": {"M–X": 1.7, "M–Y": 2.91, "Y–H": 1.02, "X–H": 3.38}, "Bader_charges": {"M": 2.46, "X": -1.66, "Y": -1.44, "H": 0.64}, "Y's_neighbours_Å": "H 1.00, H 1.02, Al 1.90", "other_bonds_changed": {"made": {"Al–O(X)": 1, "Al–O": 3, "Al–O(Y)": 1}, "parted": {"Al–O": 1, "Al–O(X)": 1}}, "gap_at_Γ_eV": {"r²SCAN+rVV10": 3.81, "PBE0-D3(BJ)": 5.53}}, "top": {"distances_Å": {"M–X": 1.83, "M–Y": 1.95, "Y–H": 1.06, "X–H": 1.43}, "Bader_charges": {"M": 2.48, "X": -1.61, "Y": -1.43, "H": 0.64}, "other_bonds_changed": {"made": {"Al–O(X)": 1, "Al–O": 3, "Al–O(Y)": 1}, "parted": {"Al–O": 1, "Al–O(X)": 1}}, "gap_at_Γ_eV": {"r²SCAN+rVV10": 3.77, "PBE0-D3(BJ)": 5.48}}, "products": {"distances_Å": {"M–X": 1.87, "M–Y": 1.84, "Y–H": 1.83, "X–H": 0.98}, "Bader_charges": {"M": 2.48, "X": -1.49, "Y": -1.49, "H": 0.61}, "Y's_neighbours_Å": "H 0.97, Al 1.84, Al 1.91", "other_bonds_changed": {"made": {"Al–O(X)": 1, "Al–O": 3, "Al–O(Y)": 1}, "parted": {"Al–O": 1, "Al–O(X)": 1}}, "gap_at_Γ_eV": {"r²SCAN+rVV10": 3.74, "PBE0-D3(BJ)": 5.46}}, "atoms_about_M_at_the_top_Å": "Al(M) 0.00 0.00 0.00; O(X) -1.05 1.09 -1.03; O 1.35 -1.26 0.08; N -1.42 -0.97 0.71; O 0.92 0.83 1.41; O(Y) 1.12 0.65 -1.46; H(H) 0.26 1.25 -1.57; H 1.85 1.17 -1.04; Al 2.08 -0.60 1.69; Al -0.83 -1.19 2.46; O -2.39 1.47 1.09; Al -1.89 2.61 -0.37; O 0.96 -2.05 -2.45; O 2.31 2.55 -0.02; Al 1.05 -0.50 -3.32; Al -1.92 1.15 -2.74; O -0.58 0.27 -3.58; N -0.10 3.66 0.15; O -3.10 -0.11 -2.32; Al 1.38 3.71 -1.05; O -1.80 2.91 -2.33; O 0.99 3.26 -2.79; N 2.50 0.55 -3.62; O -3.82 2.23 -1.11", "rates": {"25 °C": {"log10_prefactor_per_s": 14.0, "log10_rate_once_there_per_s": 9.3, "log10_rate_at_1_bar_per_s": -20.1, "its_range_over_the_methods": [-24.4, -20.1], "free_energy_of_reaction_eV": 1.48}, "400 °C": {"log10_prefactor_per_s": 13.6, "log10_rate_once_there_per_s": 11.5, "log10_rate_at_1_bar_per_s": -6.7, "its_range_over_the_methods": [-8.6, -6.7], "free_energy_of_reaction_eV": 2.15}, "900 °C": {"log10_prefactor_per_s": 13.5, "log10_rate_once_there_per_s": 12.3, "log10_rate_at_1_bar_per_s": -1.9, "its_range_over_the_methods": [-3.0, -1.9], "free_energy_of_reaction_eV": 3.0}}}, "doubts": ["Some of these results are doubtful; see the notes after them."], "notes_on_the_results": {"doubts": ["With the gas taken from the path's start, the film relaxes to a form 0.52 eV over its first, so energies over the bare film may be too high by as much, and the barrier off by as much."]}}, {"cell": 2, "atoms_M_and_X": [48, 84], "chosen_for": "low products", "outcome": "By the potential, the molecule splits at another bond first, so only these products are given, as DFT relaxed them from the potential's.", "over_the_free_gas_and_the_bare_film_eV": {"products": {"r²SCAN+rVV10": -1.03, "r²SCAN": -0.79, "rev-vdW-DF2": -0.65, "PBE0-D3(BJ)": -1.05}}, "r²SCAN+rVV10": {"zero-point_energies_to_add_eV": {"products": 0.15}, "bare_film": {"M's_neighbours_Å": "O 1.77, O 1.77, O 1.84, N 1.86", "X's_neighbours_Å": "Al 1.77, Al 1.78, Al 2.05", "angles_at_X_from_M_degrees": [92, 134], "distances_Å": {"M–X": 1.77}, "Bader_charges": {"M": 2.46, "X": -1.66}, "gap_at_Γ_eV": {"r²SCAN+rVV10": 3.76, "PBE0-D3(BJ)": 5.47}}, "products": {"distances_Å": {"M–X": 2.97, "M–Y": 1.77, "Y–H": 2.56, "X–H": 0.97}, "Bader_charges": {"M": 2.46, "X": -1.53, "Y": -1.53, "H": 0.64}, "Y's_neighbours_Å": "H 0.99, Al 1.77, Al 1.98", "other_bonds_changed": {"made": {"Al–O(X)": 1, "Al–O(Y)": 1, "Al–O": 1}, "parted": {"Al–O": 1, "Al–O(X)": 1}}, "gap_at_Γ_eV": {"r²SCAN+rVV10": 3.82, "PBE0-D3(BJ)": 5.53}}, "atoms_about_M_in_the_products_Å": "Al(M) 0.00 0.00 0.00; O -1.42 0.05 0.99; O(Y) 0.15 -1.36 -1.12; N 0.39 1.70 -0.54; O 1.46 -0.27 1.12; H 0.18 -1.13 -2.08; H(H) 1.04 -1.85 1.22; Al 0.09 2.56 1.07; O(X) 0.59 -2.70 1.09; Al -2.26 -1.43 1.36; Al 1.18 0.28 2.87; O -1.85 -2.55 0.07; Al 3.00 -0.99 0.44; Al -0.16 -3.23 -0.56; O 2.80 -1.19 -1.34; O -0.10 -0.42 -3.71; O 3.09 -2.31 1.62; N 1.19 -1.25 4.01; O 1.44 -3.99 -1.35; N -1.07 -3.74 -2.19; Al -0.23 -2.50 3.79; Al 1.10 -4.35 1.67; O -0.12 -4.85 0.51; Al 2.79 -2.17 3.40; N 0.33 -4.25 3.37", "rates": {"25 °C": {"free_energy_of_reaction_eV": -0.41}, "400 °C": {"free_energy_of_reaction_eV": 0.26}, "900 °C": {"free_energy_of_reaction_eV": 1.12}}}}, {"cell": 3, "atoms_M_and_X": [2, 112], "chosen_for": "a low top", "outcome": "The path has one saddle. The molecule rests on another atom than M, and the barrier includes its move from there, where it may split more easily. M and X stay bonded in the products.", "over_the_free_gas_and_the_bare_film_eV": {"before the top": {"r²SCAN+rVV10": -0.47, "r²SCAN": -0.21, "rev-vdW-DF2": -0.27, "PBE0-D3(BJ)": -0.45}, "top": {"r²SCAN+rVV10": 0.25, "r²SCAN": 0.51, "rev-vdW-DF2": 0.44, "PBE0-D3(BJ)": 0.28}, "products": {"r²SCAN+rVV10": 0.05, "r²SCAN": 0.3, "rev-vdW-DF2": 0.3, "PBE0-D3(BJ)": 0.06}}, "barrier_eV": {"r²SCAN+rVV10": 0.71, "r²SCAN": 0.72, "rev-vdW-DF2": 0.71, "PBE0-D3(BJ)": 0.73}, "r²SCAN+rVV10": {"zero-point_energies_to_add_eV": {"before the top": 0.12, "top": 0.03, "products": 0.15}, "top's_imaginary_wavenumber_with_the_rest_of_the_film_held_per_cm": 244, "bare_film": {"M's_neighbours_Å": "O 1.72, O 1.72, O 1.74, N 1.92", "X's_neighbours_Å": "Al 1.74, Al 1.77, Al 2.14", "angles_at_X_from_M_degrees": [117, 126], "distances_Å": {"M–X": 1.74}, "Bader_charges": {"M": 2.47, "X": -1.66}, "gap_at_Γ_eV": {"r²SCAN+rVV10": 3.9, "PBE0-D3(BJ)": 5.61}}, "before the top": {"distances_Å": {"M–X": 1.76, "M–Y": 2.88, "Y–H": 1.03, "X–H": 1.42}, "Bader_charges": {"M": 2.46, "X": -1.62, "Y": -1.44, "H": 0.65}, "Y's_neighbours_Å": "H 1.03, H 1.03, Al 1.86", "other_bonds_changed": {"made": {"Al–O(Y)": 1, "Al–O": 1}}, "gap_at_Γ_eV": {"r²SCAN+rVV10": 4.03, "PBE0-D3(BJ)": 5.74}}, "top": {"distances_Å": {"M–X": 1.86, "M–Y": 2.1, "Y–H": 1.18, "X–H": 1.21}, "Bader_charges": {"M": 2.48, "X": -1.6, "Y": -1.44, "H": 0.64}, "other_bonds_changed": {"made": {"Al–O(Y)": 1}}, "gap_at_Γ_eV": {"r²SCAN+rVV10": 4.01, "PBE0-D3(BJ)": 5.72}}, "products": {"distances_Å": {"M–X": 1.91, "M–Y": 1.91, "Y–H": 1.74, "X–H": 0.98}, "Bader_charges": {"M": 2.49, "X": -1.56, "Y": -1.5, "H": 0.66}, "Y's_neighbours_Å": "H 0.97, Al 1.91, Al 1.94", "other_bonds_changed": {"made": {"Al–O(Y)": 1}}, "gap_at_Γ_eV": {"r²SCAN+rVV10": 3.97, "PBE0-D3(BJ)": 5.68}}, "atoms_about_M_at_the_top_Å": "Al(M) 0.00 0.00 0.00; O -1.53 0.75 0.27; O 0.12 -1.36 1.05; O(X) 0.94 1.60 -0.11; N -0.29 -0.89 -1.64; H(H) 1.83 0.78 -0.11; O(Y) 2.06 -0.37 -0.15; H 2.21 -0.64 0.77; Al 1.40 -1.60 -1.90; Al -1.15 0.44 -2.65; Al -1.78 2.52 -0.33; Al 0.85 2.56 -1.64; N -0.84 2.23 -2.25; O -0.90 2.91 1.24; O 2.25 0.71 2.63; Al 0.89 3.31 1.13; N 1.97 -3.12 -0.75; O 2.06 1.66 -2.74; O 3.04 -0.98 -2.40; O 2.75 3.04 1.07; O 4.01 1.38 -0.83; N 0.90 4.21 -0.58; Al 3.63 0.69 -2.43; O 4.16 -1.37 1.03; Al 3.73 -2.66 -0.18; Al 4.76 0.22 0.40", "rates": {"25 °C": {"log10_prefactor_per_s": 14.4, "log10_rate_once_there_per_s": 2.3, "log10_rate_at_1_bar_per_s": 0.3, "its_range_over_the_methods": [-4.1, 0.3], "free_energy_of_reaction_eV": 0.66}, "400 °C": {"log10_prefactor_per_s": 13.8, "log10_rate_once_there_per_s": 8.5, "log10_rate_at_1_bar_per_s": 2.5, "its_range_over_the_methods": [0.5, 2.5], "free_energy_of_reaction_eV": 1.33}, "900 °C": {"log10_prefactor_per_s": 13.8, "log10_rate_once_there_per_s": 10.7, "log10_rate_at_1_bar_per_s": 3.4, "its_range_over_the_methods": [2.3, 3.4], "free_energy_of_reaction_eV": 2.17}}}}, {"cell": 3, "atoms_M_and_X": [28, 83], "chosen_for": "being typical", "outcome": "With the bond already open, the molecule falls apart. It was let go from a structure that the potential had relaxed with the molecule held together, which is no minimum, and which r²SCAN+rVV10 at 400 eV puts about 1.7 eV over the free gas. The products' lowest form is 0.18 eV under the path's own end.", "over_the_free_gas_and_the_bare_film_eV": {"products": {"r²SCAN+rVV10": 0.69, "r²SCAN": 0.92, "rev-vdW-DF2": 1.0, "PBE0-D3(BJ)": 0.66}}, "r²SCAN+rVV10": {"zero-point_energies_to_add_eV": {"products": 0.16}, "bare_film": {"M's_neighbours_Å": "O 1.73, O 1.75, N 1.83, O 1.84", "X's_neighbours_Å": "Al 1.84, Al 1.84, Al 1.90", "angles_at_X_from_M_degrees": [112, 141], "distances_Å": {"M–X": 1.84}, "Bader_charges": {"M": 2.46, "X": -1.68}, "gap_at_Γ_eV": {"r²SCAN+rVV10": 3.9, "PBE0-D3(BJ)": 5.61}}, "products": {"distances_Å": {"M–X": 3.06, "M–Y": 1.85, "Y–H": 1.53, "X–H": 0.99}, "Bader_charges": {"M": 2.47, "X": -1.56, "Y": -1.53, "H": 0.67}, "Y's_neighbours_Å": "H 1.00, Al 1.75, Al 1.85", "other_bonds_changed": {"made": {"Al(M)–O": 1, "Al–O(Y)": 1}, "parted": {"Al–N": 1}}, "gap_at_Γ_eV": {"r²SCAN+rVV10": 2.85, "PBE0-D3(BJ)": 4.51}}, "atoms_about_M_in_the_products_Å": "Al(M) 0.00 0.00 0.00; O -1.39 -0.93 -0.64; N 1.62 0.76 0.03; O -0.29 -0.67 1.69; O(Y) -0.87 1.63 0.03; O 0.15 0.30 -2.09; H -1.56 1.56 -0.69; H(H) -1.87 1.09 1.05; Al 1.54 1.66 -1.58; Al -1.59 -0.20 -2.40; O(X) -2.73 0.61 1.24; Al -1.86 -1.33 2.20; O -2.68 1.36 -1.65; Al -0.75 3.31 0.53; O 0.93 3.63 0.80; Al -3.82 0.93 -0.33; O -1.13 3.29 2.25; N -3.27 -2.18 1.36; O -4.19 -0.83 -0.54; O -2.47 -0.32 3.60; N -2.01 4.05 -0.55; Al -3.48 0.98 2.85; O -4.13 2.66 0.70; Al -4.94 -1.35 1.36; N -5.17 0.49 2.16", "rates": {"25 °C": {"free_energy_of_reaction_eV": 1.32}, "400 °C": {"free_energy_of_reaction_eV": 2.0}, "900 °C": {"free_energy_of_reaction_eV": 2.9}}}}], "run_times": ["r²SCAN+rVV10 relaxation of the film alone, in VASP, 3 runs (112 atoms): 139 to 190 s each on 16 vCPUs (AMD EPYC).", "a search for the reaction's paths with the learned potential PET-MAD and D3(BJ), 3 runs (115 atoms): 7,061 to 10,506 s each on 8 vCPUs (AMD EPYC).", "r²SCAN+rVV10 search for the saddle and its two sides, in VASP, with the learned potential PET-MAD choosing the steps, 5 runs (115 atoms): 455 to 1,557 s each on 16 vCPUs (AMD EPYC, Intel Xeon).", "r²SCAN+rVV10 relaxation of the products, in VASP, with the learned potential PET-MAD choosing the steps, 6 runs (115 atoms): 141 to 234 s each on 16 vCPUs (AMD EPYC).", "r²SCAN+rVV10 relaxation of the film once the gas is taken out, in VASP, with the learned potential PET-MAD choosing the steps, 7 runs (112 atoms): 236 to 690 s each on 16 vCPUs (AMD EPYC, Intel Xeon).", "a search for the molecule's other poses with the learned potential PET-MAD and D3(BJ), 4 runs (115 atoms): 112 to 132 s each on 4 vCPUs (AMD EPYC).", "single points in r²SCAN+rVV10, then rev-vdW-DF2, then r²SCAN, then PBE0-D3(BJ), in VASP, 18 runs (3 to 115 atoms): 158 to 1,498 s each on 16 vCPUs (AMD EPYC, Intel Xeon).", "r²SCAN+rVV10 vibrations of the reacting atoms, by finite differences, in VASP, 20 runs (112 to 115 atoms): 413 to 1,680 s each on 16 vCPUs (AMD EPYC, Intel Xeon).", "r²SCAN+rVV10 single points with no spin, opposed spins and as a triplet, in VASP, 10 runs (115 atoms): 357 to 1,318 s each on 16 vCPUs (AMD EPYC, Intel Xeon).", "r²SCAN+rVV10 relaxation of the intact molecule, in VASP, with the learned potential PET-MAD choosing the steps (115 atoms): 211 s on 16 vCPUs (AMD EPYC).", "r²SCAN+rVV10 relaxation and vibrations of the free gas, in VASP (3 atoms): 507 s on 16 vCPUs (Intel Xeon)."]}